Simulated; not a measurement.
{"formula": "Tl2CuCrBr6", "space_group": "Fm-3m", "property": "magnetic ground state among collinear orders", "method": {"name": "r²SCAN+U+rVV10 (U = 1 eV on Cr)", "program": "dft", "known_error": "On oxides and halides with a U in our tests, it told rightly whether a magnet has a net moment or is an antiferromagnet in 158 of 184, missed measured ordered moments by 0.3 μB on average, and gave an order to 10 of 11 that really have none. Its competing phases and elements may have used any of our builds. Put on one zero, their energies agreed within 0.13 meV per atom in nine of ten, but about one magnetic run in fifty ended in another state."}, "notes": ["The moments are spins alone, and a site's is that within a sphere whose radius is about 0.4 of its atom's shortest bond.", "The values with spin–orbit coupling rest on a further run, with no atom moved and the spins started along c. All the others leave it out.", "r²SCAN binds monovalent Cu in halides too weakly against divalent Cu and the metal, by 0.3 to 0.5 eV for each Cu atom in our tests against measurement. So it makes the real CuCl, CuBr and CuI unstable, and halides with less Cu too stable.", "In our tests on five chlorides and bromides, the gap in r²SCAN with a U was up to 1.5 eV too narrow."], "caution": "Some of these results are doubtful; see the notes after them.", "structure": {"cell": {"a": 10.228}, "sites": [["Tl", "8c", 0.25, 0.25, 0.25], ["Cu", "4a", 0, 0, 0], ["Cr", "4b", 0.5, 0.5, 0.5], ["Br", "24e", 0.2526, 0, 0]], "relaxed_in": "r²SCAN+U+rVV10 (U = 1 eV on Cr)", "starting_structure": "a calculated one from the Open Quantum Materials Database"}, "values": {"magnetic_order": "antiferromagnetic", "kind_of_order_is_decided_in_this_method": true, "net_moment_μB_per_formula_unit": 0.0, "site_moments_μB": {"Cu": [0.05, -0.05], "Cr": [3.1, -3.1]}, "with_spin_orbit": {"sizes_of_spin_moments_μB": {"Cr": 3.1}}, "without_it_on_the_same_k_points": {"sizes_of_spin_moments_μB": {"Cr": 3.1}}, "list_of_orders": [{"order": "the ground state's order (spins opposed in 2/3 of the Cr–Cr pairs at 7.23 Å)", "energy_meV_per_magnetic_atom": -22}, {"order": "spins opposed in half of the Cr–Cr pairs at 7.23 Å", "energy_meV_per_magnetic_atom": -16.0}, {"order": "parallel spins", "energy_meV_per_magnetic_atom": 0}]}, "ground_state": {"method": "r²SCAN+U+rVV10", "program": "dft", "energy_above_hull_meV_per_atom": 39}, "notes_on_the_results": {"notes": ["By their coarse meshes of k-points, the list's energies can be several meV off.", "Spins are opposed in 2/3 of the Cr–Cr pairs at 7.23 Å and in none at 10.23 Å. The spins form alternating (100) layers, 5.1 Å apart. With its spins parallel, the net moment is 3.00 μB per formula unit, which counts the spin outside the spheres too.", "This is the lowest state found from three collinear starts. The list's distances and energies, per Cr, are from rougher runs with fewer k-points, on the structure relaxed from parallel spins. With the two compared states relaxed and with the full k-points, this state lies 21 meV per Cr below parallel spins.", "In its magnetic order, a distortion strains the crystal by up to 0.5% and shifts atoms by up to 0.02 Å, which is averaged out in the structure that is given."]}}